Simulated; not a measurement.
{"film": "amorphous In–Ga–Zn oxide (In:Ga:Zn = 3:1:2)", "defect": "an oxygen vacancy", "method": "Plane-wave PAW DFT in VASP 6.6.1, with the potentials In_d, Ga_d_GW, Zn, O and H, at 450 eV, in a periodic amorphous cell of about 72 metal atoms, made self-consistent at the one k-point (¼, ¼, ¼). Each run begins with a rough one in PBEsol, which in a charged cell gives a BRMIX warning, as it starts from neutral atoms. Every run is a single point at a structure that r²SCAN relaxed in our DFT code, in a cell that a learned potential had quenched. A defect's structure is a minimum from a search about one site. It needn't be the lowest there, nor its charge the stable one. The cell has one defect for about 100 O, and a uniform background cancels any charge. Its O are matched to the perfect film's by the least movement, which also names any vacant site, and a distance from the defect is from the nearest of that site and its H. r²SCAN and LAK are meta-GGAs, and HSE06 is a screened hybrid. A hyperfine coupling, as ESR or ENDOR sees it, is between the cell's one unpaired electron and a nucleus, with the atoms at rest, scalar relativity and no spin–orbit coupling. It has an isotropic (Fermi contact) part and a dipolar one, and its principal values include both. The core's polarisation is included for O, and left out for the metals. The nuclear g-factors are 5.586 for ¹H, −0.758 for ¹⁷O, 1.231 for ¹¹⁵In, 1.344 for ⁶⁹Ga and 0.350 for ⁶⁷Zn, from PySCF's table. An atom's spin is that within its own sphere, so the atoms' spins add up to less than one, and H's small sphere holds only about 37% of a neutral H atom's. The spread is the share of the atoms over which the spin lies, by the participation ratio of their spins' sizes. The pattern's standard deviation is that in field of all the ESR lines together, resolved splittings included, from the couplings of all the cell's In, Ga and H, taken as those isotopes, over all directions, at a g of 2 and in a much greater field. It isn't one line's width, and where one nucleus gives most of it, ESR may see separate lines. In, Ga and Zn count as bonded to O within 2.65, 2.35 and 2.5 Å, and to H within 2.45, 2.2 and 2.25, and H to O within 1.3.", "film's_making": "The film is modelled by 7 cubic, periodic and stoichiometric cells of 168 atoms, with no surface and no hydrogen of their own. A learned potential cooled each from a melt, at 10 K/ps from 1,900 to 700 K, at no pressure. 1 more of this film's cells was dropped for beginning to crystallise. r²SCAN relaxed the cells to zero pressure, though a cube keeps a shear stress of about 1 GPa, and aged them: it put a vacancy (neutral, and +2) or a proton at each O, or a hydride beside each metal atom, relaxed, undid that and relaxed again, and kept any form that was over 0.04 eV lower with no O–O or metal–metal bond. A wider search can still find lower ones. A sputtered or ALD film isn't made so, and its structure may differ.", "known_errors": "Such a form is almost never the stable one, and many sites have none. Of about 2,100, 99% lay over the mean of the two neighbouring charges in HSE06, and a neutral H atom by 1.7 to 3.2 eV. In eight small radicals in r²SCAN, each element's largest principal values were on average within 3% of those of PySCF with all electrons. In another, whose spin lies in a p orbital of O, r²SCAN's isotropic part there was 50% too large, and HSE06's 4%. At a Zn with spin in its d shell, the core's term that is left out can exceed the isotropic coupling. In six defects' cells in r²SCAN, four k-points moved the largest isotropic coupling by at most 3%, though in three the gap closed, so a larger cell, which wasn't tried, might not hold the electron so. LAK's and HSE06's values are at r²SCAN's structure, and would differ at their own. No second code has repeated a film.", "lab_check": "Against the largest principal values at ten nuclei, of interstitial Zn in ZnSe, H in CaF₂, muonium in MgO and the radicals ZnH, GaO and InO, HSE06's median miss was 5%, with eight within 30%, which passes our bars of 15% and three quarters. r²SCAN's was 5%, and LAK's 6%. But the only Ga and In among them, in GaO and InO, were 46 and 68% too small in HSE06, 30 and 44% in r²SCAN, and 10 and 12% in LAK. We found no measured coupling of a vacancy, or in a film.", "series": "Hyperfine couplings: oxygen vacancies in amorphous In–Ga–Zn oxide (In:Ga:Zn = 3:1:2)", "cell": {"name": "cell 5, site 165", "atoms_with_no_defect": "In36 Ga12 Zn24 O96", "side_Å": 13.01, "film's_density_g/cm³": 6.19}, "charge": "+1", "metals_about_the_vacant_site_in_the_perfect_film": "InGaZn2", "atoms_within_4_Å_of_the_defect_or_described_below,_by_their_numbers_in_this_cell,_xyz_in_Å": "the vacant site: 0.00 0.00 0.00; In 5: -0.04 -1.54 -0.84; Zn 48: 1.96 0.96 0.42; Zn 64: -0.23 2.09 -1.48; O 121: 0.31 0.54 -2.68; O 139: -0.92 -1.46 2.15; O 112: -0.92 1.66 2.22; O 100: 1.49 2.50 -0.64; Ga 44: -1.91 0.10 2.30; O 147: -1.79 -1.48 -2.01; O 105: -1.96 2.33 -0.48; O 78: 0.14 -3.30 0.38; O 102: 3.30 0.04 -0.43; O 136: -3.16 -0.50 1.05; O 117: 1.93 1.74 2.20; O 164: 1.48 -2.40 -2.03; Ga 43: -3.26 -1.41 -0.63; In 23: 3.10 -1.90 -0.92; Ga 37: -1.83 3.11 1.24; Zn 56: 0.46 1.50 3.58; In 14: 2.01 1.07 -3.77; In 29: -1.38 -0.25 -3.78", "electrons": "one more than O²⁻, OH⁻, H⁻ and H₂ need", "spin's_spread": {"r²SCAN": 0.037, "LAK": 0.035, "HSE06": 0.029}, "atom_with_the_most_spin_in_its_sphere": {"r²SCAN": "In 5", "LAK": "In 5", "HSE06": "In 5"}, "nuclei,_which_are_any_H_and_the_atoms_with_the_most_spin_or_contact_density": [{"nucleus": "¹¹⁵In of atom 5", "neighbours": "O at 2.11, 2.11 and 2.14 Å; nearest metal In at 3.16 Å", "from_the_defect_Å": 1.76, "in_the_perfect_film": "O at 2.06, 2.10, 2.12, 2.12 and 2.37 Å; nearest metal Zn at 3.04 Å", "moved_from_there_Å": 0.4, "spin_in_s,_p_and_d": {"r²SCAN": "0.150 0.086 0.000", "LAK": "0.160 0.093 -0.004", "HSE06": "0.177 0.086 0.003"}, "isotropic_coupling_MHz": {"r²SCAN": 4696, "LAK": 4832, "HSE06": 5032}, "principal_values_MHz": {"r²SCAN": [4608, 4611, 4867], "LAK": [4738, 4741, 5017], "HSE06": [4938, 4938, 5218]}}, {"nucleus": "¹⁷O of atom 78", "neighbours_(and_how_many_O_each_metal_has)": "Zn at 1.95 Å (4 O), Zn at 2.00 Å (4 O), In at 2.14 Å (3 O), In at 2.25 Å (6 O)", "from_the_defect_Å": 3.32, "in_the_perfect_film": "Zn at 1.93 Å (4 O), Zn at 1.96 Å (4 O), In at 2.10 Å (5 O), In at 2.32 Å (6 O)", "moved_from_there_Å": 0.15, "spin_in_s,_p_and_d": {"r²SCAN": "0.005 0.052 0.000", "LAK": "0.005 0.053 0.000", "HSE06": "0.006 0.051 0.000"}, "isotropic_coupling_MHz": {"r²SCAN": -43.3, "LAK": -44.8, "HSE06": -46.6}, "principal_values_MHz": {"r²SCAN": [-33.1, -33.3, -63.5], "LAK": [-35.0, -35.2, -64.1], "HSE06": [-36.2, -36.5, -67.1]}}, {"nucleus": "¹⁷O of atom 102", "neighbours_(and_how_many_O_each_metal_has)": "Zn at 1.84 Å (3 O), Zn at 1.97 Å (4 O), In at 2.00 Å (4 O)", "from_the_defect_Å": 3.33, "in_the_perfect_film": "Zn at 1.87 Å (4 O), Zn at 1.94 Å (4 O), In at 2.00 Å (4 O)", "moved_from_there_Å": 0.16, "spin_in_s,_p_and_d": {"r²SCAN": "0.002 0.047 0.000", "LAK": "0.003 0.050 0.000", "HSE06": "0.003 0.041 0.000"}, "isotropic_coupling_MHz": {"r²SCAN": -20.5, "LAK": -23.4, "HSE06": -20.2}, "principal_values_MHz": {"r²SCAN": [-11.1, -11.3, -39.1], "LAK": [-14.0, -14.3, -41.9], "HSE06": [-11.7, -11.8, -37.2]}}, {"nucleus": "⁶⁷Zn of atom 48", "neighbours": "O at 1.84, 1.93 and 1.95 Å; nearest metal Zn at 2.82 Å", "from_the_defect_Å": 2.22, "in_the_perfect_film": "O at 1.87, 1.97, 1.98 and 2.01 Å; nearest metal Zn at 2.85 Å", "moved_from_there_Å": 0.25, "spin_in_s,_p_and_d": {"r²SCAN": "0.004 0.011 0.010", "LAK": "0.002 0.011 0.013", "HSE06": "0.005 0.012 0.008"}, "isotropic_coupling_MHz": {"r²SCAN": 17.5, "LAK": 8.1, "HSE06": 19.2}, "principal_values_MHz": {"r²SCAN": [13.1, 15.5, 23.9], "LAK": [3.1, 5.8, 15.3], "HSE06": [15.1, 17.1, 25.5]}}, {"nucleus": "¹¹⁵In of atom 14", "neighbours": "O at 2.04, 2.08, 2.08 and 2.14 Å; nearest metal In at 3.24 Å", "from_the_defect_Å": 4.4, "in_the_perfect_film": "O at 2.04, 2.04, 2.08 and 2.14 Å; nearest metal In at 3.20 Å", "moved_from_there_Å": 0.12, "spin_in_s,_p_and_d": {"r²SCAN": "0.002 0.001 0.000", "LAK": "0.002 0.001 0.000", "HSE06": "0.003 0.001 0.000"}, "isotropic_coupling_MHz": {"r²SCAN": 76.7, "LAK": 59.9, "HSE06": 73.7}, "principal_values_MHz": {"r²SCAN": [74.7, 75.2, 80.1], "LAK": [57.9, 58.4, 63.3], "HSE06": [71.7, 72.2, 77.4]}}, {"nucleus": "¹¹⁵In of atom 29", "neighbours": "O at 2.06, 2.16, 2.19, 2.27, 2.36 and 2.60 Å; nearest metal In at 3.40 Å", "from_the_defect_Å": 4.03, "in_the_perfect_film": "O at 2.06, 2.12, 2.12, 2.27 and 2.31 Å; nearest metal Zn at 3.42 Å", "moved_from_there_Å": 0.18, "spin_in_s,_p_and_d": {"r²SCAN": "0.002 0.000 0.000", "LAK": "0.001 -0.001 0.000", "HSE06": "0.002 0.000 0.000"}, "isotropic_coupling_MHz": {"r²SCAN": 55.2, "LAK": 36.4, "HSE06": 53.7}, "principal_values_MHz": {"r²SCAN": [54.7, 54.9, 56.0], "LAK": [35.8, 36.2, 37.2], "HSE06": [53.2, 53.4, 54.5]}}], "ESR_pattern's_standard_deviation_mT": {"whole": {"r²SCAN": 482.1, "LAK": 496.1, "HSE06": 516.6}, "without_the_nucleus_that_adds_most": {"r²SCAN": 12.3, "LAK": 10.1, "HSE06": 11.1}}, "run_times": ["r²SCAN single point with spin, and hyperfine couplings, in VASP (167 atoms): 2,727 s on 16 vCPUs (Intel Xeon).", "LAK single point with spin, and hyperfine couplings, in VASP (167 atoms): 1,453 s on 16 vCPUs (Intel Xeon).", "HSE06 single point with spin, and hyperfine couplings, in VASP (167 atoms): 3,565 s on 32 vCPUs (AMD EPYC)."]}